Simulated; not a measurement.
{"reaction": "B(vinyl)Cl2 → BCl2 + vinyl", "what": "Loss of vinyl from dichloro(vinyl)borane as a radical, in the gas", "ligands": {"vinyl": "vinyl"}, "about": "Each species is calculated as one uncharged molecule in vacuum, in its lowest form found, whatever its form in a real solid, liquid or vapour. Molecules are chosen to fill series, and some have never been made.", "series": ["Loss of vinyl from M(vinyl)Cl2 as a radical, in the gas", "Loss of X from BCl2X as a radical, in the gas", "Loss of vinyl from B(vinyl)Z2 as a radical, in the gas"], "method": {"program": "The DFT code, in Gaussian basis sets, with all electrons and scalar relativity (X2C).", "structures": "Shapes, conformers and spins were searched with the learned potential OrbMol-v2. The lowest few of each spin were then relaxed in PBE0-D3(BJ), which also gave the harmonic vibrations. That used x2c-TZVPPall on C and H, and the energies' basis on other atoms.", "energies": "Single points on those structures, each with a search for lower electronic states, in x2c-TZVPPall (quadruple zeta from K on) with added diffuse functions, and with no counterpoise correction. Open shells are unrestricted, and so is a singlet where that lowers it. Each species has the spin that is lowest in ωB97M-V, which is the main method. ωB97M(2) is a double hybrid.", "CCSD(T)": "On restricted Hartree–Fock orbitals, in x2c-TZVPPall, plus MP2's change on going to x2c-QZVPPall with added diffuse functions. Hf to Hg instead have cc-pwCVTZ-PP and cc-pwCVQZ-PP, with core potentials. The valence is correlated, with any shells just under it, and the rest is frozen. It isn't extrapolated to a complete basis.", "thermal_terms": "An ideal gas at 1 bar, of rigid rotors with PBE0-D3(BJ)'s unscaled harmonic vibrations. The entropy of modes under about 100 cm⁻¹ is damped by Grimme's formula. Only one conformer counts, so entropies and free energies of floppy molecules are rough. All the methods share these terms, and the spin–orbit shift.", "charges_and_bond_orders": "Intrinsic charges and spin populations come from the DFT code's own form of intrinsic atomic orbitals, and bond orders are Wiberg–Mayer indices in similar orbitals.", "spin_orbit_coupling": "Only degenerate radicals' first-order lowering is counted, from their PBE0 orbitals, or for a free atom from the DFT code's built-in PBE atom."}, "check_against_measurements": "This reaction counts as unchecked, as the check had too few cases like it. On 36 measured main-group bond enthalpies (nearly all to H, halogens or alkyls, and none of them to Ga or In), ωB97M-V is off by a mean of 10 kJ/mol (3.1%), and passes the marks that were set beforehand.", "check_of_the_search": "Of 139 random reactions that were searched again, with 2.5 times the effort and other random starts, 0 of 263 species and 2 of 32 saddles came out over 4 kJ/mol lower. The largest fall in a barrier was 41 kJ/mol (13%). The reaction enthalpies moved by a mean of 0.1 kJ/mol (0.04%). That leaves out 1 whose repeat hadn't ended.", "products_less_reactants": {"enthalpy_at_298_K_kJ_per_mol": {"ωB97M-V": 493.4, "PBE0-D3(BJ)": 473.8, "r²SCAN-D4": 451.3, "ωB97M(2)": 493.4, "CCSD(T)": 482.8}, "agreement": "The 5 values agree on its sign. They span 42 kJ/mol, or 9% of ωB97M-V's.", "its_parts_kJ_per_mol": {"ωB97M-V electronic energy": 510.6, "spin–orbit shift": 0.0, "PBE0-D3(BJ) zero-point energy": -21.7, "heating to 298 K": 4.5}, "PBE0-D3(BJ)_entropy_at_298_K_J_per_mol_K": 177, "ωB97M-V_Gibbs_energy_at_1_bar_kJ_per_mol": {"298 K": 440, "500 K": 404, "700 K": 368}, "D3(BJ)_dispersion's_part_of_PBE0's_value_kJ_per_mol": 8.0}, "the_broken_bond_in_PBE0-D3(BJ)": {"ligand": "vinyl", "distances_Å": {"B–C": 1.536}, "bond_order": 1.06, "relaxed_force_constant_N_per_m": 424, "ligand's_intrinsic_charge_e": -0.05, "ligand's_Bader_charge_e": -0.63, "electronic_energy_to_part_the_unrelaxed_fragments_kJ_per_mol": 515, "their_relaxation_afterwards_kJ_per_mol": {"the rest": -6, "the ligand": -19}}, "ceilings_on_the_rate": {"method": "A rough ceiling, as no path was searched: the equilibrium constant, times the rate at which the two products would rejoin if every collision of hard spheres 5 Å across did so, and at most kT/h. A barrier to rejoining, a change of spin or the need to line up makes the real rate lower, perhaps by powers of ten. It's the forward rate alone, in the high-pressure limit, so a small molecule at a reactor's pressure can be far slower, and a surface far faster. The rates aren't checked against measurements, and an error of 10 kJ/mol changes one 8-fold at 300 °C. The methods share their entropies, whose error can be tenfold too, and isn't in the spread.", "200 °C": {"log10_of_the_rate_per_s": {"ωB97M-V": -35.2, "PBE0-D3(BJ)": -33.0, "r²SCAN-D4": -30.6, "ωB97M(2)": -35.2, "CCSD(T)": -34.0}, "spread_across_methods_in_powers_of_ten": 4.7, "in_ωB97M-V": {"set_by": "the products' parting", "ΔH_kJ_per_mol": 493, "log10_of_the_prefactor_of_exp(−ΔH/RT)_per_s": 19.3}}, "300 °C": {"log10_of_the_rate_per_s": {"ωB97M-V": -25.7, "PBE0-D3(BJ)": -23.9, "r²SCAN-D4": -21.9, "ωB97M(2)": -25.7, "CCSD(T)": -24.8}, "spread_across_methods_in_powers_of_ten": 3.8, "in_ωB97M-V": {"set_by": "the products' parting", "ΔH_kJ_per_mol": 493, "log10_of_the_prefactor_of_exp(−ΔH/RT)_per_s": 19.2}}, "400 °C": {"log10_of_the_rate_per_s": {"ωB97M-V": -19.1, "PBE0-D3(BJ)": -17.5, "r²SCAN-D4": -15.8, "ωB97M(2)": -19.1, "CCSD(T)": -18.2}, "spread_across_methods_in_powers_of_ten": 3.3, "in_ωB97M-V": {"set_by": "the products' parting", "ΔH_kJ_per_mol": 492, "log10_of_the_prefactor_of_exp(−ΔH/RT)_per_s": 19.1}}}, "species": [{"species": "B(vinyl)Cl2", "name": "dichloro(vinyl)borane", "formula": "C2H3BCl2", "spin": "singlet", "starts_relaxed": {"by the learned potential": 32, "by DFT, until clearly higher": 3}, "in_PBE0-D3(BJ)": {"bonds_to_the_centre": [{"ligand": "vinyl", "count": 1, "distances_Å": {"B–C": 1.536}, "bond_order": 1.06, "relaxed_force_constant_N_per_m": 424, "ligand's_intrinsic_charge_e": -0.05}, {"ligand": "Cl", "count": 2, "distances_Å": {"B–Cl": 1.75}, "bond_order": 1.21, "relaxed_force_constant_N_per_m": 344, "ligand's_intrinsic_charge_e": -0.07}], "angles_degrees": {"C–B–Cl": [120, 122], "Cl–B–Cl": [118]}, "centre's_charge_e": {"intrinsic": 0.2, "Bader": 2.04}, "dipole_moment_D": 1.95, "highest_filled_level_eV": -8.56, "orbital_gap_eV": 6.32, "zero_point_energy_kJ_per_mol": 129.9, "entropy_at_298_K_J_per_mol_K": 326, "strongest_harmonic_infrared_bands_[cm⁻¹,km/mol]": [[927, 222], [1030, 204], [1146, 132], [1448, 80], [1675, 60]], "atoms_Å": "B 0.000 0.000 0.000; C 1.399 -1.331 -1.632; C 0.640 -0.265 -1.371; H 1.602 -2.075 -0.869; H 1.840 -1.499 -2.608; H 0.462 0.455 -2.166; Cl -0.982 1.428 0.242; Cl 0.217 -1.089 1.355"}}, {"species": "BCl2", "name": "boron dichloride", "formula": "BCl2", "spin": "doublet", "⟨S²⟩_in_ωB97M-V": 0.752, "starts_relaxed": {"by the learned potential": 8, "by DFT, until clearly higher": 3}, "in_PBE0-D3(BJ)": {"bonds_to_the_centre": [{"ligand": "Cl", "count": 2, "distances_Å": {"B–Cl": 1.719}, "bond_order": 1.35, "relaxed_force_constant_N_per_m": 373, "ligand's_intrinsic_charge_e": -0.01}], "angles_degrees": {"Cl–B–Cl": [125]}, "centre's_charge_e": {"intrinsic": 0.02, "Bader": 1.42}, "centre's_intrinsic_spin_population": 0.88, "dipole_moment_D": 0.28, "highest_filled_level_eV": -6.45, "orbital_gap_eV": 4.4, "zero_point_energy_kJ_per_mol": 11.9, "entropy_at_298_K_J_per_mol_K": 270, "strongest_harmonic_infrared_bands_[cm⁻¹,km/mol]": [[282, 1], [703, 19], [1008, 388]], "atoms_Å": "B 0.000 0.000 0.000; Cl -1.614 -0.338 0.486; Cl 0.955 -0.980 -1.041"}}, {"species": "vinyl", "name": "vinyl radical", "formula": "C2H3", "smiles": "[CH]=C", "spin": "doublet", "⟨S²⟩_in_ωB97M-V": 0.762}], "run_times": ["search over shapes, conformers and spins, with the learned potential OrbMol-v2, 3 runs (3 to 8 atoms): 9 to 42 s each on 4 vCPUs (AMD EPYC, Intel Xeon).", "PBE0-D3(BJ) relaxations and vibrations, in the DFT code, 3 runs (3 to 8 atoms): 19 to 103 s each on 4 vCPUs (AMD EPYC, Intel Xeon).", "single points in four functionals, with PBE0's charges and bond orders, in the DFT code, 3 runs (3 to 8 atoms): 13 to 38 s each on 4 vCPUs (AMD EPYC).", "CCSD(T) in a triple-zeta basis, and MP2 in a quadruple-zeta one, in the DFT code (8 atoms): 23 s on 8 vCPUs (AMD EPYC).", "CCSD(T) in a triple-zeta basis, and MP2 in a quadruple-zeta one, in the DFT code, 2 runs (3 to 5 atoms): 8 s each on 4 vCPUs (AMD EPYC).", "PBE0-D3(BJ) single points of the two unrelaxed fragments, in the DFT code (3 atoms): 6 s on 4 vCPUs (AMD EPYC)."]}